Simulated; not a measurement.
{"formula": "Au8Al3", "space_group": "R-3c", "property": "relaxed structure and formation energy", "method": {"name": "r²SCAN", "program": "our DFT code", "known_error": "On alloys and other crystals with few anions or none in our tests, it missed measured formation enthalpies by 0.05 eV per atom and volumes by 1.5% on average. Its competing phases and elements may have used any of our builds. Put on one zero, their energies agreed within 0.13 meV per atom in nine of ten, but about one magnetic run in fifty ended in another state."}, "notes": ["A learned potential took the relaxation's first steps, and DFT finished it. No distortion of lower symmetry was looked for, except any that an order of spins or orbitals brings, so the crystal may be unstable against one.", "The values with spin–orbit coupling rest on a further run, with no atom moved. All the others leave it out. In our tests on six compounds, our DFT code and VASP differed by 0.01 eV per atom on average in the coupling's effect on the formation energy.", "The hull is built from a list of measured and predicted phases of these elements, in the same method. Most of those were relaxed by a learned potential and then loosely by DFT, which in a few left the potential's cell as it was.", "In our tests the cohesive energies of 22 transition metals missed by 0.4 eV per atom on average, and a compound carries its elements' errors in proportion.", "The states at the Fermi level are averaged over about 0.1 eV.", "A label such as Au1 counts that element's sites, in the structure's order.", "The formation energy is relative to fcc Au and fcc Al.", "Our list of phases has no other structure of this formula, so none was compared."], "structure": {"cell": {"a": 7.765, "c": 42.356}, "sites": [["Au", "12c", 0, 0, 0.0628], ["Au", "12c", 0, 0, 0.2175], ["Au", "36f", 0.0004, 0.2607, 0.1142], ["Au", "36f", 0.0003, 0.3534, 0.8503], ["Al", "6b", 0, 0, 0], ["Al", "12c", 0, 0, 0.1563], ["Al", "18e", 0.3167, 0, 0.25]], "relaxed_in": "r²SCAN", "before_relaxation": {"source": "a calculated one from the Materials Project", "space_group": "R-3c", "cell": {"a": 7.844, "c": 42.894}, "sites": [["Au", "12c", 0, 0, 0.0629], ["Au", "12c", 0, 0, 0.2175], ["Au", "36f", 0.0008, 0.2615, 0.1143], ["Au", "36f", 0.0007, 0.3542, 0.8504], ["Al", "6b", 0, 0, 0], ["Al", "12c", 0, 0, 0.1563], ["Al", "18e", 0.3163, 0, 0.25]]}}, "values": {"formation_energy_eV_per_atom": -0.273, "energy_above_hull_meV_per_atom": 0, "cohesive_energy_eV_per_atom": 3.74, "band_gap_eV": 0.0, "states_at_fermi_level_per_eV_per_atom": 0.17, "unenhanced_sommerfeld_coefficient_mJ_per_K2_per_mol_of_atoms": 0.39, "density_g_per_cm3": 14.93, "volume_Å3_per_atom": 16.76, "magnetic_order": "none", "formation_energy_with_spin_orbit_eV_per_atom": -0.287, "band_gap_with_spin_orbit_eV": 0.0, "states_at_fermi_level_with_spin_orbit_per_eV_per_atom": 0.17, "dimensions_of_bonding": 3, "is_polar": false, "nearest_neighbours_Å": {"Au–Al": 2.59}, "neighbours": {"Au1 and Au4": "4 Al at 2.62 to 2.81 Å and 9 Au at 2.88 to 3.35 Å", "Au2": "4 Al (1 at 2.59 and 3 at 2.82 Å) and 7 Au (1 at 2.75, 3 at 2.89 and 3 at 2.92 Å)", "Au3": "4 Al (3 at 2.67 to 2.80 and 1 at 3.36 Å) and 8 Au (7 at 2.79 to 2.98 and 1 at 3.35 Å)", "Al1": "8 Au (6 at 2.62 and 2 at 2.66 Å) [cube]", "Al2": "10 Au at 2.59 to 2.77 Å", "Al3": "12 Au (10 at 2.67 to 2.82 and 2 at 3.36 Å)"}, "lowest_mixture_of_other_formulas": [{"formula": "Au4Al", "space_group": "P2_13", "share_of_atoms": 0.556, "formation_energy_eV_per_atom": -0.212, "structure_is_from": "the Materials Project"}, {"formula": "Au7Al4", "space_group": "P2_1/m", "share_of_atoms": 0.444, "formation_energy_eV_per_atom": -0.349, "structure_is_from": "our own calculations"}], "energy_above_that_mixture_meV_per_atom": 0}, "notes_on_the_results": {"notes": ["The relaxed crystal is itself among the listed phases, one from the Materials Project, and the Materials Project or the COD lists a sample in its space group.", "No lower state came from starting with parallel spins."]}, "run_times": {"relaxation_and_ground_state": ["The learned potential PET-MAD, first guess at the structure, which DFT may not use (44 atoms): 24 s on 4 vCPUs (AMD EPYC).", "Our DFT code, r²SCAN single point, 5 runs (44 atoms): from 9 s (49 k-points, light settings) to 43 s (196 k-points) on 16 vCPUs (AMD EPYC), summing to 1.7 min.", "Our DFT code, r²SCAN relaxation, 2 runs (44 atoms): 31 s (50 k-points, 6 steps) and 59 s (196 k-points, 5 steps) on 16 vCPUs (AMD EPYC).", "Our DFT code, r²SCAN single point with band energies (44 atoms, 64 k-points, bands at 56 k-points): 44 s on 16 vCPUs (AMD EPYC).", "Our DFT code, r²SCAN single point with density of states (44 atoms, 32 k-points, 256-point k-mesh for the density of states): 70 s on 16 vCPUs (AMD EPYC).", "Our DFT code, r²SCAN+SOC single point with density of states (44 atoms, 32 k-points, 256-point k-mesh for the density of states): 2.2 min on 16 vCPUs (AMD EPYC).", "Together these used 2.0 vCPU-hours."]}}